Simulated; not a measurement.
{"formula": "C16H32CoN2O16P4", "space_group": "P-1", "property": "electric field gradients and quadrupole couplings", "method": {"name": "r²SCAN+rVV10", "program": "dft", "known_error": "In our tests on 74 crystals, none a known magnet or with a U, 83 quadrupole couplings lay typically 10% from the measured ones, but small ones can be far off, and in four salts with nearly degenerate d orbitals Fe's Mössbauer splittings were mostly 1.6 to 3 times too large."}, "notes": ["The gradients are for atoms at rest. Vzz is the tensor's principal value of largest size. A coupling is the size of eQVzz/h, for the isotope's tabulated quadrupole moment Q (Stone, IAEA, INDC(NDS)-0833, 2021). A site's number counts its element's sites in the structure's order.", "The gradients are those of the magnetic state, whose order, uneven filling of the orbitals or slight distortion can give a site a gradient or an asymmetry that the structure's symmetry forbids. Where it makes a site's atoms differ, the largest is given. An NQR line leaves out the hyperfine field of that order, which would split it.", "Our tests had no ²H, and no ¹⁴N in a molecule. Where water or a CH₃, NH₃ or NH₄ group turns, a measured coupling is an average, and can be far smaller.", "The remaining notes are on the crystal's structure and ground state.", "Without a U, the gap in r²SCAN+rVV10 of a compound with moments on an open d shell can be several times too narrow.", "r²SCAN+rVV10 can choose the wrong magnetic order, or give one to a crystal that really has none."], "caution": "Some of these results are doubtful; see the notes after them.", "structure": {"cell": {"a": 7.213, "b": 7.599, "c": 13.131, "alpha": 82.96, "beta": 75.68, "gamma": 73.53}, "sites": [["N", "2i", 0.1271, 0.7123, 0.237], ["H", "2i", -0.0044, 0.2834, 0.3486], ["H", "2i", 0.023, 0.8094, 0.2049], ["H", "2i", 0.0944, 0.5206, 0.8746], ["H", "2i", 0.1274, 0.5867, 0.2126], ["H", "2i", 0.1765, 0.9563, 0.7128], ["H", "2i", 0.24, 0.0744, 0.4405], ["H", "2i", 0.2482, 0.6638, 0.9622], ["H", "2i", 0.264, 0.7369, 0.2017], ["H", "2i", 0.2998, 0.5012, 0.5511], ["H", "2i", 0.3103, 0.1234, 0.6816], ["H", "2i", 0.351, 0.9543, 0.5918], ["H", "2i", 0.3782, 0.7861, 0.9798], ["H", "2i", 0.3617, 0.3755, 0.2941], ["H", "2i", 0.4068, -0.007, 0.199], ["H", "2i", 0.4835, 0.3651, 0.3959], ["H", "2i", 0.5088, 0.5275, 0.2882], ["Co", "1a", 0, 0, 0], ["C", "2i", 0.0286, 0.7167, 0.5666], ["C", "2i", 0.0894, 0.7155, 0.3516], ["C", "2i", 0.0826, 0.1656, 0.5941], ["C", "2i", 0.1093, 0.1668, 0.4851], ["C", "2i", 0.1954, 0.5971, 0.5104], ["C", "2i", 0.2292, 0.5937, 0.4015], ["C", "2i", 0.2373, 0.0435, 0.6482], ["C", "2i", 0.405, 0.459, 0.3415], ["P", "2i", 0.1966, 0.2087, 0.1338], ["P", "2i", 0.31, 0.2573, 0.9054], ["O", "2i", 0.0709, 0.0872, 0.1249], ["O", "2i", 0.089, 0.4043, 0.1601], ["O", "2i", 0.1585, 0.1628, 0.8973], ["O", "2i", 0.2265, 0.4715, 0.8999], ["O", "2i", 0.2456, 0.7689, 0.999], ["O", "2i", 0.3349, 0.128, 0.2114], ["O", "2i", 0.3573, 0.2124, 0.0217], ["O", "2i", 0.4918, 0.7969, 0.1694]], "relaxed_in": "r²SCAN+rVV10", "starting_structure": "a measured one from the Crystallography Open Database"}, "values": {"sites": {"N": {"Vzz_1e21_V_per_m2": 2.34, "asymmetry": 0.17, "isotope": "14N", "quadrupole_coupling_size_MHz": 1.16, "highest_NQR_line_MHz": 0.919}, "H1": {"Vzz_1e21_V_per_m2": 2.89, "asymmetry": 0.05, "isotope": "2H", "quadrupole_coupling_size_MHz": 0.2, "highest_NQR_line_MHz": 0.153}, "H2": {"Vzz_1e21_V_per_m2": 3.02, "asymmetry": 0.06, "isotope": "2H", "quadrupole_coupling_size_MHz": 0.209, "highest_NQR_line_MHz": 0.16}, "H3": {"Vzz_1e21_V_per_m2": 1.74, "asymmetry": 0.21, "isotope": "2H", "quadrupole_coupling_size_MHz": 0.12, "highest_NQR_line_MHz": 0.097}, "H4": {"Vzz_1e21_V_per_m2": 2.43, "asymmetry": 0.02, "isotope": "2H", "quadrupole_coupling_size_MHz": 0.168, "highest_NQR_line_MHz": 0.127}, "H5": {"Vzz_1e21_V_per_m2": 2.7, "asymmetry": 0.04, "isotope": "2H", "quadrupole_coupling_size_MHz": 0.186, "highest_NQR_line_MHz": 0.141}, "H6": {"Vzz_1e21_V_per_m2": 2.88, "asymmetry": 0.07, "isotope": "2H", "quadrupole_coupling_size_MHz": 0.199, "highest_NQR_line_MHz": 0.153}, "H7": {"Vzz_1e21_V_per_m2": 3.61, "asymmetry": 0.14, "isotope": "2H", "quadrupole_coupling_size_MHz": 0.249, "highest_NQR_line_MHz": 0.195}, "H8": {"Vzz_1e21_V_per_m2": 2.49, "asymmetry": 0.02, "isotope": "2H", "quadrupole_coupling_size_MHz": 0.172, "highest_NQR_line_MHz": 0.13}, "H9": {"Vzz_1e21_V_per_m2": 2.89, "asymmetry": 0.07, "isotope": "2H", "quadrupole_coupling_size_MHz": 0.2, "highest_NQR_line_MHz": 0.154}, "H10": {"Vzz_1e21_V_per_m2": 2.75, "asymmetry": 0.04, "isotope": "2H", "quadrupole_coupling_size_MHz": 0.19, "highest_NQR_line_MHz": 0.144}, "H11": {"Vzz_1e21_V_per_m2": 2.84, "asymmetry": 0.04, "isotope": "2H", "quadrupole_coupling_size_MHz": 0.196, "highest_NQR_line_MHz": 0.149}, "H12": {"Vzz_1e21_V_per_m2": 3.93, "asymmetry": 0.12, "isotope": "2H", "quadrupole_coupling_size_MHz": 0.271, "highest_NQR_line_MHz": 0.212}, "H13": {"Vzz_1e21_V_per_m2": 2.72, "asymmetry": 0.04, "isotope": "2H", "quadrupole_coupling_size_MHz": 0.188, "highest_NQR_line_MHz": 0.143}, "H14": {"Vzz_1e21_V_per_m2": 2.12, "asymmetry": 0.11, "isotope": "2H", "quadrupole_coupling_size_MHz": 0.147, "highest_NQR_line_MHz": 0.114}, "H15": {"Vzz_1e21_V_per_m2": 2.84, "asymmetry": 0.04, "isotope": "2H", "quadrupole_coupling_size_MHz": 0.196, "highest_NQR_line_MHz": 0.149}, "H16": {"Vzz_1e21_V_per_m2": 2.75, "asymmetry": 0.02, "isotope": "2H", "quadrupole_coupling_size_MHz": 0.19, "highest_NQR_line_MHz": 0.144}, "Co": {"Vzz_1e21_V_per_m2": 10.1, "asymmetry": 0.52, "Vzz_axis": "at 62° to its shortest bond (to O)", "isotope": "59Co", "quadrupole_coupling_size_MHz": 103, "highest_NQR_line_MHz": 21.4}, "C1": {"Vzz_1e21_V_per_m2": 3.12, "asymmetry": 0.1}, "C2": {"Vzz_1e21_V_per_m2": 2.89, "asymmetry": 0.96}, "C3": {"Vzz_1e21_V_per_m2": 2.6, "asymmetry": 0.39}, "C4": {"Vzz_1e21_V_per_m2": 2.5, "asymmetry": 0.27}, "C5": {"Vzz_1e21_V_per_m2": 2.5, "asymmetry": 0.31}, "C6": {"Vzz_1e21_V_per_m2": 2.75, "asymmetry": 0.34}, "C7": {"Vzz_1e21_V_per_m2": 0.89, "asymmetry": 0.4}, "C8": {"Vzz_1e21_V_per_m2": 0.97, "asymmetry": 0.05}, "P1": {"Vzz_1e21_V_per_m2": 6.14, "asymmetry": 0.56}, "P2": {"Vzz_1e21_V_per_m2": 5.56, "asymmetry": 0.94}, "O1": {"Vzz_1e21_V_per_m2": 8.65, "asymmetry": 0.27, "isotope": "17O", "quadrupole_coupling_size_MHz": 5.36, "highest_NQR_line_MHz": 1.59}, "O2": {"Vzz_1e21_V_per_m2": 8.38, "asymmetry": 0.38, "isotope": "17O", "quadrupole_coupling_size_MHz": 5.18, "highest_NQR_line_MHz": 1.51}, "O3": {"Vzz_1e21_V_per_m2": 8.71, "asymmetry": 0.32, "isotope": "17O", "quadrupole_coupling_size_MHz": 5.39, "highest_NQR_line_MHz": 1.59}, "O4": {"Vzz_1e21_V_per_m2": 10.7, "asymmetry": 0.85, "isotope": "17O", "quadrupole_coupling_size_MHz": 6.65, "highest_NQR_line_MHz": 1.8}, "O5": {"Vzz_1e21_V_per_m2": -14.2, "asymmetry": 0.72, "isotope": "17O", "quadrupole_coupling_size_MHz": 8.79, "highest_NQR_line_MHz": 2.44}, "O6": {"Vzz_1e21_V_per_m2": 10.7, "asymmetry": 0.76, "isotope": "17O", "quadrupole_coupling_size_MHz": 6.62, "highest_NQR_line_MHz": 1.82}, "O7": {"Vzz_1e21_V_per_m2": 12.1, "asymmetry": 0.65, "isotope": "17O", "quadrupole_coupling_size_MHz": 7.48, "highest_NQR_line_MHz": 2.1}, "O8": {"Vzz_1e21_V_per_m2": 8.32, "asymmetry": 0.21, "isotope": "17O", "quadrupole_coupling_size_MHz": 5.15, "highest_NQR_line_MHz": 1.53}}}, "ground_state": {"method": "r²SCAN+rVV10", "program": "dft", "energy_above_hull_meV_per_atom": 71, "magnetic_order": "ferromagnetic", "kind_of_order_is_decided_in_this_method": false}, "notes_on_the_results": {"notes": ["By Löwdin's projections, Co's d orbitals hold 7.24 electrons, and dxy + dx²−y² − (dxz + dyz)/2 − dz² is +0.35, with z along the axis of Vzz. These counts move charge from anions to cations, so they compare only between sites with like neighbours, and to about 0.03 electron. A positive imbalance makes Vzz more positive, but uneven p orbitals, which aren't counted, often outweigh it.", "Where the asymmetry is near 1, Vzz's sign and axis say little.", "The remaining notes are on the crystal's structure and ground state.", "The magnetic order is undecided, since the lowest states are too close to rank with confidence. The spins lie 7.2 Å or more apart and hardly couple, so they would be paramagnetic at all but the lowest temperatures."]}, "run_times": {"this_property": ["r²SCAN+rVV10 single point with electric field gradients (71 atoms, 96 k-points, spin-polarised): 4.4 min on 16 vCPUs (Intel Xeon).", "r²SCAN+rVV10 single point (71 atoms, 96 k-points, spin-polarised): 3.6 min on 16 vCPUs (AMD EPYC).", "Together these used 2.2 vCPU-hours."]}}